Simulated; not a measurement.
{"series": "The residual resistivity of Ta (bcc) with O between the sites", "what_changes": "their number", "about": "These values are gathered from the members' own records, and the series may have further members that aren't given here. A pair of members is compared in the methods that have both. The methods disagree on it if two put it in opposite orders, each by more than any stated margin, and it's otherwise too close to tell if one is within that margin. Signs are counted likewise. A percentage is null where the mean size is within the margin. Agreement between methods doesn't show that they're right.", "quantities": [{"quantity": "the residual resistivity, in µΩ·cm", "methods_and_checks": ["The Kubo–Greenwood formula on plane-wave DFT in VASP, with our own extrapolation from an added scattering rate η to none, in three random supercells of about 200 sites, with their atoms at rest after relaxations by a learned potential and then PBEsol. That potential alone chose the place between the sites. The cells' scatter leaves a value unsure by several per cent or more, in all the methods alike, so close members' order is unsure. We didn't calculate whether a crystal would hold so much disorder. We compared about 680 of our results with about 3 defects for each 100 sites, in PBEsol, with the dilute limit by another method and program, which they needn't match exactly. In hosts with ample carriers, about 530 defects with no spin gave a median of 0.99 times that limit, with four fifths between 0.78 and 1.22 times, and all between 0.3 and 2.5. Another 70 weak scatterers, whose limit is under 5 µΩ·cm, gave 0.8 to 2.3 times, and 34 that were run with spin 0.2 to 1.9. In semimetals and other hosts with few carriers, 46 gave 0.1 to 3.3 times. That leaves out the cases that we call unresolved and ten whose guests lay in another place, and no larger amount was compared. The functionals share these errors, so their spread is no bound on them. This method narrowly passed its lab check on crystals. r²SCAN (or PBEsol, for three with moments) was off by a factor of 1.32 on average, where our limit for passing is 1.35, against the measured residual resistivities of 21 crystals with 2 to 26% of vacancies or solutes. It gave 0.6 to 1.3 times the measured value, but 3.5 times for one nitride whose perfect crystal is unstable. It put in the right order all ten pairs that differ only in amount, and whose measured values differ by over 20%. None had interstitials or exchanged atoms, and none was of NiAl, TiN, Ru, Mo, Rh or Ir."], "members": [{"member": "3.0 for each 100 of all its sites", "r²SCAN": 13.8, "PBEsol": 13.7, "LDA": 13.8}, {"member": "6.0 for each 100 of all its sites", "r²SCAN": 29.8, "PBEsol": 28.6, "LDA": 28.1}, {"member": "12.0 for each 100 of all its sites", "r²SCAN": 67.3, "PBEsol": 64.4, "LDA": 63.3}], "agreement": {"margin": 2.0, "all methods": {"on_each_member's_sign": {"agree": 3, "disagree": 0}, "on_each_pair's_order": {"agree": 3, "disagree": 0}}, "PBEsol against r²SCAN": {"on_each_member's_sign": {"agree": 3, "disagree": 0}, "on_each_pair's_order": {"agree": 3, "disagree": 0}, "mean_difference": -1.4, "mean_absolute_difference_as_percent_of_the_mean_size": 3.8, "mean_absolute_difference_in_changes_between_members_as_percent_of_their_mean_size": 5.2}, "LDA against r²SCAN": {"on_each_member's_sign": {"agree": 3, "disagree": 0}, "on_each_pair's_order": {"agree": 3, "disagree": 0}, "mean_difference": -1.9, "mean_absolute_difference_as_percent_of_the_mean_size": 5.1, "mean_absolute_difference_in_changes_between_members_as_percent_of_their_mean_size": 7.5}}}]}